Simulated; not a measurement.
{"formula": "Ba3WO6", "space_group": "P-1", "property": "relaxed structure and formation energy", "method": {"name": "r²SCAN", "program": "dft", "known_error": "On oxides and halides in our tests, it missed measured formation enthalpies by 0.07 eV per atom and volumes by 1% on average. Its competing phases and elements may have used one too. Put on one zero, their energies agreed within 0.13 meV per atom in nine of ten, but about one magnetic run in fifty ended in another state."}, "notes": ["A learned potential took the relaxation's first steps, and DFT finished it. No distortion of lower symmetry was looked for, except any that an order of spins or orbitals brings, so the crystal may be unstable against one.", "The values with spin–orbit coupling rest on a further run, with no atom moved. All the others leave it out.", "The hull is built from a list of measured and predicted phases of these elements, in the same method. Most of those were relaxed by a learned potential and then loosely by DFT, which in a few left the potential's cell as it was.", "In our tests the cohesive energies of 22 transition metals missed by 0.4 eV per atom on average, and a compound carries its elements' errors in proportion.", "A label such as Ba1 counts that element's sites, in the structure's order.", "The formation energy is relative to bcc Ba, bcc W and O₂ molecules.", "In a wide-gap oxide of Ti, V, Nb, Ta, Mo or W, the gap in r²SCAN is typically 0 to 15% below the measured edge of absorption, by our tests."], "values": {"formation_energy_eV_per_atom": -2.903, "energy_above_hull_meV_per_atom": 37, "cohesive_energy_eV_per_atom": 6.02, "band_gap_eV": 3.3, "gap_is_direct": false, "least_direct_gap_eV": 3.36, "density_g_per_cm3": 6.61, "volume_Å3_per_atom": 17.39, "magnetic_order": "none", "formation_energy_with_spin_orbit_eV_per_atom": -2.898, "band_gap_with_spin_orbit_eV": 3.28, "least_direct_gap_with_spin_orbit_eV": 3.33, "dimensions_of_bonding": 3, "is_polar": false, "nearest_neighbours_Å": {"W–O": 1.88, "Ba–O": 2.58}, "neighbours": {"Ba1": "6 O at 2.58 to 2.64 Å [BaO₆ octahedron, angles 78 to 107°]", "Ba2": "11 O at 2.67 to 3.65 Å and 3 W (2 at 3.67 and 1 at 3.68 Å) [1 more O at 3.93 Å]", "Ba3": "8 O (6 at 2.60 to 2.80 and 2 at 3.29 to 3.38 Å) [1 more O at 3.52 Å]", "W": "6 O at 1.88 to 2.00 Å [WO₆ octahedron, angles 87 to 95°]", "O1": "1 W at 1.97 Å and 5 Ba at 2.63 to 3.29 Å", "O2": "1 W at 1.88 Å and 3 Ba (1 at 2.64, 1 at 2.84 and 1 at 2.96 Å)", "O3, O4 and O5": "1 W at 1.92 to 2.00 Å and 4 Ba (3 at 2.58 to 2.80 and 1 at 3.18 to 3.38 Å)", "O6": "1 W at 1.91 Å and 4 Ba (3 at 2.58 to 2.81 and 1 at 3.65 Å)"}, "shortest_distances_of_other_pairs_Å": {"Ba–W": 3.59, "Ba–Ba": 3.68}, "lowest_mixture_of_other_formulas": [{"formula": "Ba2WO5", "space_group": "Pnma", "share_of_atoms": 0.8, "formation_energy_eV_per_atom": -2.951, "structure_is_from": "the Materials Project"}, {"formula": "BaO", "space_group": "Fm-3m", "share_of_atoms": 0.2, "formation_energy_eV_per_atom": -2.759, "structure_is_from": "the Materials Project"}], "energy_above_that_mixture_meV_per_atom": 10}, "structure": {"cell": {"a": 6.063, "b": 6.541, "c": 8.785, "alpha": 86.46, "beta": 90.06, "gamma": 89.73}, "sites": [["Ba", "2i", 0.2462, 0.2945, 0.2423], ["Ba", "2i", 0.2461, 0.7775, 0.4989], ["Ba", "2i", 0.2488, 0.8219, 0.0348], ["W", "2i", 0.2542, 0.2224, 0.7358], ["O", "2i", 0.0043, 0.0321, 0.729], ["O", "2i", 0.0692, 0.4481, 0.686], ["O", "2i", 0.1975, 0.2331, 0.9531], ["O", "2i", 0.3076, 0.1777, 0.5255], ["O", "2i", 0.4428, 0.9771, 0.7911], ["O", "2i", 0.4831, 0.6198, 0.257]], "relaxed_in": "r²SCAN", "before_relaxation": {"source": "a calculated one from the Alexandria database", "space_group": "P-1", "cell": {"a": 6.164, "b": 6.615, "c": 8.929, "alpha": 87.19, "beta": 89.89, "gamma": 89.92}, "sites": [["Ba", "2i", 0.246, 0.2926, 0.2451], ["Ba", "2i", 0.2465, 0.7782, 0.4969], ["Ba", "2i", 0.2473, 0.8193, 0.0341], ["W", "2i", 0.2552, 0.2232, 0.7385], ["O", "2i", 0.0003, 0.0384, 0.7268], ["O", "2i", 0.0767, 0.4564, 0.6891], ["O", "2i", 0.1942, 0.2352, 0.9559], ["O", "2i", 0.3125, 0.1808, 0.5268], ["O", "2i", 0.4386, 0.9764, 0.7916], ["O", "2i", 0.4784, 0.6199, 0.2505]]}}, "notes_on_the_results": {"notes": ["Through its 6 O, Ba1 shares faces with 4 Ba, edges with 3 Ba, and corners with 1 Ba (Ba–O–Ba 92°) and 6 W. Through its 11 O, Ba2 shares faces with 6 Ba and 3 W, edges with 4 Ba and 1 W, and corners with 7 Ba. Through its 8 O, Ba3 shares faces with 4 Ba and 2 W, edges with 3 Ba and 1 W, and corners with 8 Ba. Through its 6 O, W shares faces with 5 Ba, edges with 2 Ba, and corners with 6 Ba.", "The crystal lies 37 meV per atom above another structure of this formula, one built by analogy with a form of Sr₃WO₆, in space group P1. That structure has a formation energy of −2.940 eV per atom and 16.4 Å³ per atom, and is listed with 60 atoms in its primitive cell. On its own mesh of k-points, that structure's gap is 3.3 eV in r²SCAN.", "No moments survive from a start with parallel spins.", "The band gap is indirect, from the zone-boundary point k = (0, 0.5, 0.5) to Γ. The least direct gap lies at Γ. Here k is in the reciprocal axes of the conventional cell."]}, "run_times": {"relaxation_and_ground_state": ["The learned potential PET-MAD, first guess at the structure, which DFT may not use (20 atoms): 12 s on 4 vCPUs (AMD EPYC).", "r²SCAN single point, 2 runs (20 atoms): 9 s (24 k-points, spin-polarised) and 12 s (108 k-points) on 16 vCPUs (AMD EPYC).", "r²SCAN single point (20 atoms, 18 k-points): 9 s on 4 vCPUs (AMD EPYC).", "r²SCAN relaxation (20 atoms, 24 k-points, 6 steps): 11 s on 16 vCPUs (AMD EPYC).", "r²SCAN single point with band energies, 2 runs (20 atoms, 32 k-points): 9 s (bands at 51 k-points) and 18 s (bands at 124 k-points) on 16 vCPUs (AMD EPYC).", "r²SCAN+SOC single point with band energies (20 atoms, 18 k-points, bands at 12 k-points): 14 s on 16 vCPUs (AMD EPYC).", "Together these used 21 vCPU-minutes."]}}